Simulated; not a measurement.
{"formula": "Li3AtCl2", "space_group": "Imm2", "property": "refractive index and optical absorption", "method": {"name": "r²SCAN by independent particles, moved to HSE06's gap, without excitons, local fields, phonons or spin–orbit coupling", "program": "dft", "known_error": "In our tests on 54 crystals with direct gaps over 1.2 eV, it missed the refractive index measured below the gap by 3% on average, while Abbe numbers were about a quarter too high, and absorption near the edge was often only half the measured."}, "notes": ["If p, d or f levels of At form a band edge, spin–orbit coupling mixes them, which can shrink the spread between polarisations.", "The onsets rest on HSE06's gap, which is too narrow in such halides, and leave out excitons, which lower a real edge and so take back part of that error. In our tests on five, that gap lay from 1.5 eV under the measured edge of absorption to 0.3 above it.", "The remaining notes are on the crystal's structure and ground state.", "Nearly all the compounds of At from which the hull is built are copies of like elements' compounds, so a missing competing phase is likelier than usual.", "Spin–orbit coupling, left out unless a result names it, is strong in At. In our r²SCAN tests it raised four astatides' formation energies by 0.2 eV per At atom, lowered KAtF₄'s by as much, and narrowed the astatides' gaps by up to 0.9 eV.", "The gap in r²SCAN is typically 20 to 30% too narrow, by our tests.", "With spin–orbit coupling a gap in r²SCAN is usually too narrow, so it needn't be nearer the real one than the gap without."], "caution": "Some of these results are doubtful; see the notes after them.", "structure": {"cell": {"a": 4.221, "b": 12.636, "c": 5.607}, "sites": [["Li", "2a", 0, 0, 0], ["Li", "4d", 0, 0.3096, 0.1235], ["At", "2b", 0, 0.5, 0.8384], ["Cl", "4d", 0, 0.1743, 0.8309]], "relaxed_in": "r²SCAN", "starting_structure": "a guess, made by putting other elements into another crystal's structure, with its cell estimated from like compounds, by learned potentials and a fit to DFT's volumes"}, "values": {"refractive_index_at_long_wavelengths": 1.76, "electronic_permittivity": 3.08, "refractive_index_at_589_nm": 1.79, "refractive_index_at_589_nm_by_polarisation": {"along a": 1.8, "along b": 1.78, "along c": 1.8}, "birefringence_at_long_wavelengths": 0.015, "birefringence_at_589_nm": 0.019, "abbe_number": 29, "onset_of_direct_absorption_at_1_per_μm_eV": 4.51, "onset_above_band_gap_eV": 0.29, "onset_of_direct_absorption_at_10_per_μm_eV": 5.55, "direct_absorption_at_589_nm_per_μm": 0, "efficiency_of_an_ideal_solar_cell_0.5_μm_thick_by_direct_absorption_percent": 0.0}, "ground_state": {"method": "r²SCAN", "program": "dft", "energy_above_hull_meV_per_atom": 30, "magnetic_order": "none"}, "notes_on_the_results": {"notes": ["Every transition is moved up by 0.36 eV, which makes the least direct gap 4.26 eV, as in HSE06. The band gap in HSE06 is 4.22 eV, and without phonons nothing is absorbed between the two.", "The transition across r²SCAN's least direct gap, at Γ, is allowed: its Kane energy 2|p|²/m is 1.29 eV, as a mean over polarisations (3.9 along a, 0.00 along b and 0.00 along c).", "Some polarisation reaches 1 per μm at 4.29 eV, and at 5.31 eV all of them do, a spread of 1.02 eV. By axis, it is first reached at 4.29 eV along a, 5.27 eV along b and 5.31 eV along c.", "Up to 11 eV, the mean ε₂, smoothed by 0.1 eV, has peaks of 4.0 at 7.5 eV and 6.4 at 8.9 eV.", "Spin–orbit coupling, which is left out, narrows the least direct gap by 0.53 eV, and may move the onsets by as much."]}, "run_times": {"this_property": ["HSE06 single point with band energies (6 atoms, 48 k-points, bands at 1 k-point): 12 s on 16 vCPUs (Intel Xeon).", "r²SCAN single point with independent-particle optics, 2 runs (6 atoms, 135 k-points): 12 s (1 k-point for the optics, 15 empty bands) and 98 s (28 empty bands, k·p interpolation between the k-points) on 4 vCPUs (Intel Xeon).", "Together these used 11 vCPU-minutes."]}}